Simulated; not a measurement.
{"formula": "Sc3Ag4", "space_group": "I4/mmm", "property": "orbital make-up of the electronic states", "method": {"name": "r²SCAN, with Löwdin's projections of the states", "program": "our DFT code", "known_error": "In our tests on 61 crystals, our DFT code and VASP agreed within 0.05 eV on a centre and 1 point on a share nine times in ten, but another choice of orbitals often changes a share by 10 to 60% of itself, and typically moves a centre by 0.1 eV, or by 0.3 for an early metal's d and 0.7 for a metal's p."}, "notes": ["Our DFT code projects the states on free atoms' orbitals, made orthogonal by Löwdin's method, and our own script averages over energy, so counts and shares are approximate.", "A shell's centre is the mean energy of the middle 80% of its filled states, over all its element's atoms, and its marks are the means around their 10% and 90% points. Its count includes its share of the bonds, so a formally empty shell has one too.", "Energies are from the Fermi level, and states are counted down to −12 eV, or −17 for Sc 3d. A shell may have gaps between its marks, so its centre is a mean and needn't be a level. Weight in a distant band can pull a mark far out, and the centre too.", "Densities of states are of both spins, and are converged to about 5%, except beside narrow peaks and in dips. Those at the Fermi level are averaged over about 0.1 eV, so beside a steep edge they take in its tail.", "The rest of the states lies in shells that aren't named, such as most elements' outer s, or in no orbital, as between the atoms. Most metals' empty p shells aren't projected on, so their neighbours' counts and shares take in part of that weight.", "The d shell of Sc is wide enough to take in part of the neighbours' states, so its weight in the filled states and at the Fermi level can be too high.", "The remaining notes are on the crystal's structure and ground state.", "r²SCAN can give a metal moments that are too large, or that the real one lacks, and can choose the wrong order."], "structure": {"cell": {"a": 3.534, "c": 21.85}, "sites": [["Sc", "2a", 0, 0, 0], ["Sc", "4e", 0, 0, 0.2965], ["Ag", "4e", 0, 0, 0.1373], ["Ag", "4e", 0, 0, 0.4322]], "relaxed_in": "r²SCAN", "starting_structure": "a calculated one from the Alexandria database"}, "values": {"filled_shells": {"Sc 3d": {"electrons_per_atom": 1.9, "centre_eV": -1.49, "lower_mark_eV": -5.2, "upper_mark_eV": -0.3}, "Ag 4d": {"electrons_per_atom": 9.8, "centre_eV": -5.22, "lower_mark_eV": -6.1, "upper_mark_eV": -4.3}}, "states_at_the_fermi_level_per_eV_per_atom": 0.43, "mean_states_per_eV_per_atom_in_ranges_from_the_fermi_level": {"−1.5 to 0 eV": 0.56, "−0.3 to 0 eV": 0.44, "0 to 0.3 eV": 0.43, "0 to 1.5 eV": 0.67}, "shares_at_the_fermi_level_percent": {"Sc 3d": 62, "Ag 4d": 3, "the rest": 35}, "states_at_the_fermi_level_per_eV_per_atom_of_its_element": {"Sc 3d": 0.62, "Ag 4d": 0.024}}, "ground_state": {"method": "r²SCAN", "program": "our DFT code", "energy_above_hull_meV_per_atom": 28, "magnetic_order": "antiferromagnetic"}, "notes_on_the_results": {"notes": ["Within 1.5 eV of the Fermi level the density of states, per eV and atom and averaged over about 0.1 eV, is highest (1.42) at +1.45 eV. Within 1.5 eV of the Fermi level it is lowest (0.33) at +0.45 eV."]}, "run_times": {"this_property": ["Our DFT code, r²SCAN single point with density of states (14 atoms, 300 k-points, 1,083-point k-mesh for the density of states, spin-polarised): 66 s on 16 vCPUs (AMD EPYC)."]}}